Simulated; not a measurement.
{"title": "AsH₂C(CH₃)₃(g) → AsHC(CH₃)₃* + H*, at two top atoms that face each other across a trough (bare In and bare P) on InP(110)", "sort": "dissociative adsorption", "process": "epitaxy on InP from the vapour, or its doping, pretreatment or contamination", "equation": "AsH₂C(CH₃)₃(g) → AsHC(CH₃)₃* + H*", "surface": "InP(110): unreconstructed, and the face of cleavage rather than the usual one of growth. It is clean. The site is two top atoms that face each other across a trough (In and P), which are bare. In the equation, * marks a group on the surface.", "molecules": ["tert-butylarsine"], "series": [{"series": "dissociative adsorption, as the reaction changes (crystal: InP; face: (110); cover of the other sites: none; at two top atoms that face each other across a trough (bare In and bare P))", "what_changes": "the reaction", "here": "AsH₂C(CH₃)₃(g) → AsHC(CH₃)₃* + H*"}, {"series": "dissociative adsorption, as the site changes (reaction: AsH₂C(CH₃)₃(g) → AsHC(CH₃)₃* + H*; crystal: InP; face: (110); cover of the other sites: none)", "what_changes": "the site", "here": "at two top atoms that face each other across a trough (bare In and bare P)"}, {"series": "dissociative adsorption, as the crystal changes (reaction: AsH₂C(CH₃)₃(g) → AsHC(CH₃)₃* + H*; face: (110); cover of the other sites: none; site: two top atoms that face each other across a trough)", "what_changes": "the crystal", "here": "InP, at two top atoms that face each other across a trough (bare In and bare P)"}], "method": {"slab": "The slab has 5 atomic layers, and was built at the bulk's r²SCAN+rVV10 lattice constants. Its lowest layer is held, as is the underside's ending of H. The top's reconstruction and cover were chosen, and weren't tested against others. For this record DFT relaxed all but the 24 held atoms of the slab's 72 (In₃₀P₃₀H₁₂), in a periodic cell of 12.49 by 11.77 Å at 90° (1.47 nm²) that is 27.5 Å high. Any DFT that went into making the slab beforehand, as for its lattice constants, was done in our DFT code, another plane-wave PAW code.", "dft": "Plane-wave PAW DFT in VASP 6.6.1, with a cutoff of 500 eV, a 2×2 mesh of k-points shifted from Γ by 0.5 and 0.5 of a step, Gaussian smearing of 0.02 eV and a dipole correction. Each gas is one molecule in a box, at the same cutoff. The PAW datasets are VASP's As_d, C_GW_new, H_GW, In_d and P_h, whose projectors are applied in real space on slabs. Structures were converged on r²SCAN+rVV10's own forces, to 0.03 eV/Å unless a doubt says otherwise, by our optimiser, in which a learned potential only chooses the next point. Each energy is then a single point from a fresh start, with its total moment held at a whole number. Where a closed shell on a slab had orbitals that polarise easily, or a narrow gap, a start with opposed moments was tried too, and a triplet if that won, if the gap was narrow or, in r²SCAN+rVV10, if one atom had filled and empty levels close together. A molecule with a small gap was tried at other total moments. Other methods began from r²SCAN+rVV10's moments, and on a slab kept an open shell's total. The lowest state is given, and that search can miss a lower one. The values in HSE06-D3(BJ), rev-vdW-DF2 and RPBE are such single points on r²SCAN+rVV10's structures, and not those methods' own minima or saddles. RPBE has no dispersion term, so can put a state that dispersion binds, as it does a large adsorbed molecule, far too high. Short launches in RPBE start each run, seed its spins, and print the charges of r²SCAN+rVV10's orbitals, which they then hold still. Their energies and forces, of which VASP can warn, aren't used.", "search": "Paths were searched with the potential PET-MAD (PET-MAD-S 1.6, learned from r²SCAN without spin), with D3(BJ) added. From 2 choices of reacting atoms it relaxed 106 poses with the bonds half made, tried to climb from 16 of them to saddles, and drove the bonds from 10 other starts, and found 25 paths, repeats included. The choices were of these sorts: AsHC(CH₃)₃ goes to the In atom and H to the P atom; AsHC(CH₃)₃ goes to the P atom and H to the In atom. 3 of the lowest paths were then tried in DFT. The record gives one that runs downhill from the gas if there is one, and otherwise the lowest, preferring those without side reactions. Each saddle has a negative curvature in DFT, and was followed down on both sides. A lower path, or another reaction altogether, may exist. Any barrier between the gas and the path's start wasn't searched for in DFT.", "zero_point_terms": "They are harmonic, from the vibrations of 12 atoms at and around the reacting bonds, with all the others held. Each is for r²SCAN+rVV10's own states, and needn't suit a method whose value is between others. None is given for a value whose free molecule isn't wholly among those atoms. DFT's are from central differences of 0.03 Å, which soften the turning of an X–H, so that a free H₂'s or HF's reads up to about 200i cm⁻¹. "}, "known_errors": ["This sort of step missed our check against measurements. Against 3 measured activation energies of hydrides' and HCl's sticking on Si(001) and Ge(001), with zero-point terms added and the lowest of our mechanisms for each, r²SCAN+rVV10 was off by 0.33 eV on average (98% of their mean size), and too low in each. On the same structures the error was 0.26 eV (77%) in HSE06-D3(BJ), 0.21 eV (62%) in rev-vdW-DF2, 0.19 eV (57%) in RPBE. An apparent activation energy of sticking is only a rough measure of the saddle's energy from the gas. These checks, and any counts of repeated searches, are from calculations in our DFT code, another code. On our DFT code's structures for 81 cases, VASP's barriers and energies differed from that code's by a mean 0.016 eV in r²SCAN+rVV10 (1.4% of their mean size), by 0.009 eV or less in HSE06-D3(BJ) and RPBE (under 1%), and by 0.031 eV in rev-vdW-DF2 (3%). In the 38 quickest of 64 cases that were repeated whole, r²SCAN+rVV10's values differed by a median 0.013 eV (1%). But three of those searches ended with another path or site, and had values up to fourfold, or 1.5 eV, apart.", "In 94 random steps of this kind, a second search with two to four times the tries found a path more than 0.1 eV lower, or one with no barrier, in 6, where barriers averaged 1.0 eV. Six slower ones hadn't ended, and neither search can find a mechanism that wasn't among its routes.", "In our DFT code, a finer k-mesh moved barriers and reaction energies by under 0.01 eV on average (under 1%), and by 0.17 eV at most.", "Energies are electronic ones, extrapolated to no smearing, with no zero-point, thermal or entropy terms and no spin–orbit coupling. They hold for this slab and coverage, and the slab's size wasn't varied for this case."], "reacting_bonds": {"site_and_mechanism": "AsHC(CH₃)₃ goes to the In atom and H to the P atom", "bonds_to_form": ["As73–In8", "H87–P10"], "bonds_to_break": ["As73–H87"]}, "outcome": "One saddle was found on the path.", "values": [{"quantity": "barrier", "definition": "The energy of the saddle less that of the path's start.", "eV": {"r²SCAN+rVV10": 0.41, "HSE06-D3(BJ)": 0.45, "rev-vdW-DF2": 0.37, "RPBE": 0.42}, "agreement": "The slab's 3 methods with dispersion span 0.08 eV, or 20% of r²SCAN+rVV10's value.", "zero_point_term_to_add_eV": {"r²SCAN+rVV10": -0.1}}, {"quantity": "saddle's energy from the gas", "definition": "The energy of the saddle less that of the reactants apart. It's negative where the saddle lies below the gas's level.", "eV": {"r²SCAN+rVV10": -0.6, "HSE06-D3(BJ)": -0.77, "rev-vdW-DF2": -0.49, "RPBE": 0.3}, "agreement": "The slab's 3 methods with dispersion agree on the sign, and span 0.28 eV, or 47% of r²SCAN+rVV10's value. RPBE, without dispersion, has the opposite sign to r²SCAN+rVV10."}, {"quantity": "reverse barrier", "definition": "The energy of the saddle less that of the path's end.", "eV": {"r²SCAN+rVV10": 0.24, "HSE06-D3(BJ)": 0.25, "rev-vdW-DF2": 0.26, "RPBE": 0.31}, "agreement": "The slab's 3 methods with dispersion span 0.02 eV, or 8% of r²SCAN+rVV10's value.", "zero_point_term_to_add_eV": {"r²SCAN+rVV10": -0.09}}, {"quantity": "adsorption energy", "definition": "The energy of the path's start less that of the reactants apart. It's negative where the gas binds, before it reacts. Only places near the reacting sites were searched.", "eV": {"r²SCAN+rVV10": -1.01, "HSE06-D3(BJ)": -1.23, "rev-vdW-DF2": -0.87, "RPBE": -0.12}, "agreement": "The slab's 3 methods with dispersion agree on the sign, and span 0.36 eV, or 36% of r²SCAN+rVV10's value. RPBE, without dispersion, has the same sign as r²SCAN+rVV10."}, {"quantity": "reaction energy", "definition": "The energy of the path's end less that of the reactants apart. It's negative where the step releases energy. The product is the minimum in which this path ends, and may not be the lowest.", "eV": {"r²SCAN+rVV10": -0.84, "HSE06-D3(BJ)": -1.03, "rev-vdW-DF2": -0.75, "RPBE": -0.01}, "agreement": "The slab's 3 methods with dispersion agree on the sign, and span 0.28 eV, or 33% of r²SCAN+rVV10's value."}], "rate_constants": {"about": "log₁₀ of rates in s⁻¹ over one saddle at one site, by harmonic transition-state theory. Each takes its method's energies, and r²SCAN+rVV10's quantum vibrations of the atoms that the zero-point terms cover, with those under 50 cm⁻¹ raised to that. The spread is that of the methods with dispersion. It isn't the whole error, since tunnelling, other paths, anharmonic motion and the other atoms' entropy are left out. None is given where a barrier is too low for the theory, or from a molecule that the method binds by under 3kT. They haven't been checked against measurements, and aren't rates of growth or etching.", "tables": [{"of": "From the path's start over the saddle. The molecule can desorb instead, so this doesn't rank gases by how readily they react.", "rates": [{"celsius": 400, "log10_per_second": {"r²SCAN+rVV10": 10.3, "HSE06-D3(BJ)": 9.9, "rev-vdW-DF2": 10.5, "RPBE": null}, "spread_in_decades": 0.6}, {"celsius": 550, "log10_per_second": {"r²SCAN+rVV10": 10.7, "HSE06-D3(BJ)": 10.5, "rev-vdW-DF2": 10.9, "RPBE": null}, "spread_in_decades": 0.4}, {"celsius": 700, "log10_per_second": {"r²SCAN+rVV10": 11.1, "HSE06-D3(BJ)": 10.8, "rev-vdW-DF2": 11.2, "RPBE": null}, "spread_in_decades": 0.4}]}, {"of": "Backwards from the path's end over the saddle.", "rates": [{"celsius": 400, "log10_per_second": {"r²SCAN+rVV10": 11.4, "HSE06-D3(BJ)": 11.3, "rev-vdW-DF2": 11.3, "RPBE": 10.9}, "spread_in_decades": 0.1}, {"celsius": 550, "log10_per_second": {"r²SCAN+rVV10": 11.7, "HSE06-D3(BJ)": 11.6, "rev-vdW-DF2": 11.5, "RPBE": 11.2}, "spread_in_decades": 0.2}, {"celsius": 700, "log10_per_second": {"r²SCAN+rVV10": 11.8, "HSE06-D3(BJ)": 11.8, "rev-vdW-DF2": 11.7, "RPBE": 11.5}, "spread_in_decades": 0.1}]}]}, "notes": ["HSE06-D3(BJ)'s exact exchange is on VASP's coarser grid (PRECFOCK = Fast). "], "states": {"about": "All of these are r²SCAN+rVV10's, unless a key names another method. An atom's number is its place in the cell, and a bonded neighbour is any atom within about 1.3 times the sum of the covalent radii, which at a saddle can be a mere contact. Energies count from the surface before the step, with any arriving gas far away. An imaginary wavenumber is from DFT's curvature along a direction that the optimiser's model gave, so its size is roughly a lower limit. Stiff vibrations are the harmonic ones above 1300 cm⁻¹, of the atoms around the reacting bonds alone. A slab's gap and edges are those of the whole thin slab at its k-points, surface states and underside included, so they aren't the material's own. Those points omit Γ, so they can overstate even the slab's gap, and serve only to compare states. Where a molecule has no bound empty level, its LUMO is a state of its box. The dipole is the whole cell's, and is positive where its positive end is on top. Bader's charges are from VASP's smooth valence density, in basins that critic2 found, and in tests lay up to 0.23 e from those of our DFT code (about 6% of Si's, and 10% of H's). ", "in_order": [{"state": "the surface before the step", "is": "a minimum", "bonded_neighbours_Å": {"In8": "P5 2.51, P4 2.51, P20 2.52", "P10": "In1 2.51, In2 2.51, In22 2.57"}, "bader_charges_e": {"In8": 0.84, "P10": -0.79}, "gap_eV": {"r²SCAN+rVV10": 1.96, "HSE06-D3(BJ)": 2.37}, "band_edges_from_the_vacuum_eV": {"r²SCAN+rVV10": {"highest_filled": -5.61, "lowest_empty": -3.66}, "HSE06-D3(BJ)": {"highest_filled": -5.83, "lowest_empty": -3.46}}, "dipole_e_Å": -0.01}, {"state": "the arriving gas", "is": "a molecule of AsC₄H₁₁", "lengths_Å": {"As73–H87": 1.52}, "stiff_vibrations_per_cm": [2152, 2167], "bonded_neighbours_Å": {"As73": "H87 1.52, H88 1.52, C74 2.01", "H87": "As73 1.52"}, "bader_charges_e": {"As73": 0.71, "H87": -0.26}, "homo_lumo_gap_eV": {"r²SCAN+rVV10": 5.73, "HSE06-D3(BJ)": 5.98}}, {"state": "the path's start", "is": "a minimum", "energy_eV": -1.01, "lengths_Å": {"As73–In8": 2.81, "H87–P10": 2.98, "As73–H87": 1.5}, "stiff_vibrations_per_cm": [2208, 2243], "bonded_neighbours_Å": {"In8": "P20 2.54, P5 2.54, P4 2.54, As73 2.81", "P10": "In2 2.51, In1 2.51, In22 2.58", "As73": "H87 1.50, H88 1.51, C74 1.99, In8 2.81", "H87": "As73 1.50"}, "bader_charges_e": {"In8": 0.87, "P10": -0.84, "As73": 0.67, "H87": -0.19, "sum over the atoms from the gas": 0.17}, "gap_eV": {"r²SCAN+rVV10": 1.97, "HSE06-D3(BJ)": 2.39}, "dipole_e_Å": 0.62}, {"state": "the saddle", "is": "a saddle", "energy_eV": -0.6, "lengths_Å": {"As73–In8": 2.68, "H87–P10": 1.64, "As73–H87": 1.92}, "angles_deg": {"H87–As73–In8": 114, "As73–H87–P10": 163}, "imaginary_wavenumber_per_cm": 455, "stiff_vibrations_per_cm": [2187], "bonded_neighbours_Å": {"In8": "P4 2.56, P5 2.56, P20 2.59, As73 2.68", "P10": "H87 1.64, In2 2.52, In1 2.55, In22 2.60", "As73": "H88 1.51, H87 1.92, C74 2.01, In8 2.68", "H87": "P10 1.64, As73 1.92"}, "bader_charges_e": {"In8": 0.86, "P10": -0.71, "As73": 0.26, "H87": 0.02, "sum over the atoms from the gas": -0.09}, "gap_eV": {"r²SCAN+rVV10": 1.81, "HSE06-D3(BJ)": 2.22}, "dipole_e_Å": 0.37}, {"state": "the path's end", "is": "a minimum", "energy_eV": -0.84, "lengths_Å": {"As73–In8": 2.64, "H87–P10": 1.42, "As73–H87": 2.99}, "stiff_vibrations_per_cm": [2143, 2371], "bonded_neighbours_Å": {"In8": "P5 2.58, P4 2.59, P20 2.62, As73 2.64", "P10": "H87 1.42, In2 2.56, In1 2.56, In22 2.62", "As73": "H88 1.52, C74 2.02, In8 2.64", "H87": "P10 1.42"}, "bader_charges_e": {"In8": 0.83, "P10": -0.22, "As73": 0.19, "H87": -0.4, "sum over the atoms from the gas": -0.65}, "gap_eV": {"r²SCAN+rVV10": 1.69, "HSE06-D3(BJ)": 2.14}, "dipole_e_Å": 0.12}]}, "structures": {"about": "Positions in Å of the reacting groups and the atoms that hold them, with the vacuum along +z. The slab is periodic in its plane, so two bonded atoms may be printed a cell apart. The minima and saddles are r²SCAN+rVV10's.", "the path's start": "In1 -0.01 11.29 15.30; In2 4.17 11.28 15.31; P4 2.09 4.14 15.96; P5 6.24 4.15 15.99; In8 4.16 5.54 15.52; P10 2.07 10.05 15.96; P20 4.17 7.26 13.66; In22 2.10 8.74 13.74; As73 4.20 7.17 17.81; C74 2.95 6.78 19.31; C75 3.17 5.33 19.72; H76 2.48 5.07 20.53; H77 2.99 4.63 18.90; H78 4.19 5.16 20.10; C79 3.23 7.73 20.46; H80 2.55 7.52 21.29; H81 4.25 7.63 20.83; H82 3.07 8.78 20.16; C83 1.53 6.98 18.77; H84 0.81 6.79 19.57; H85 1.38 8.00 18.40; H86 1.32 6.27 17.96; H87 4.05 8.66 17.69; H88 5.52 7.14 18.55", "the saddle": "In1 -0.14 11.35 15.30; In2 4.29 11.37 15.28; P4 2.07 4.08 15.96; P5 6.20 4.17 16.03; In8 4.11 5.61 15.75; P10 2.10 10.22 15.77; P20 4.16 7.20 13.71; In22 2.13 8.71 13.65; As73 3.56 7.54 17.53; C74 2.57 6.92 19.17; C75 3.19 5.62 19.69; H76 2.65 5.31 20.60; H77 3.11 4.82 18.96; H78 4.24 5.75 19.95; C79 2.68 8.03 20.21; H80 2.12 7.74 21.11; H81 3.72 8.21 20.50; H82 2.26 8.97 19.84; C83 1.12 6.70 18.77; H84 0.53 6.43 19.66; H85 0.67 7.60 18.34; H86 1.02 5.87 18.06; H87 2.62 9.05 16.79; H88 4.86 7.95 18.18", "the path's end": "In1 -0.24 11.42 15.27; In2 4.38 11.41 15.31; P4 2.11 4.11 16.00; P5 6.20 4.13 16.00; In8 4.15 5.69 15.89; P10 2.07 10.35 15.58; P20 4.17 7.18 13.74; In22 2.13 8.65 13.60; As73 4.04 7.50 17.81; C74 3.50 6.38 19.41; C75 4.21 5.04 19.47; H76 3.93 4.51 20.38; H77 3.95 4.40 18.62; H78 5.30 5.16 19.47; C79 3.85 7.21 20.65; H80 3.52 6.68 21.55; H81 4.93 7.37 20.73; H82 3.36 8.19 20.63; C83 1.99 6.18 19.33; H84 1.63 5.66 20.22; H85 1.46 7.14 19.27; H86 1.71 5.58 18.46; H87 2.11 9.49 16.70; H88 5.54 7.41 18.08"}, "run_times": ["relaxations with the learned potential PET-MAD and D3(BJ) (72 atoms): 23 s on 8 vCPUs (AMD EPYC).", "search for the step's paths with the learned potential PET-MAD and D3(BJ) (88 atoms): 831 s on 16 vCPUs (AMD EPYC).", "r²SCAN+rVV10 relaxation in VASP, with the learned potential PET-MAD choosing the steps, 4 runs (72 to 88 atoms): 824 to 6,646 s each on 32 vCPUs (AMD EPYC).", "r²SCAN+rVV10 single point in VASP, after a rough start in RPBE, 6 runs (72 to 88 atoms): 623 to 960 s each on 32 vCPUs (AMD EPYC, Intel Xeon).", "r²SCAN+rVV10 relaxation of a molecule in VASP, with the learned potential PET-MAD choosing the steps (16 atoms): 1,611 s on 8 vCPUs (AMD EPYC).", "r²SCAN+rVV10 single point of a molecule in VASP, after a rough start in RPBE (16 atoms): 206 s on 8 vCPUs (AMD EPYC).", "r²SCAN+rVV10 search for saddles and their ends in VASP, with the learned potential PET-MAD choosing the steps (88 atoms): 17,140 s on 32 vCPUs (AMD EPYC).", "rev-vdW-DF2 single point of a molecule in VASP, after a rough start in RPBE (16 atoms): 117 s on 8 vCPUs (Intel Xeon).", "RPBE single point of a molecule in VASP, after a rough start in RPBE (16 atoms): 42 s on 8 vCPUs (Intel Xeon).", "HSE06-D3(BJ) single point of a molecule in VASP, after a rough start in RPBE (16 atoms): 48 s on 8 vCPUs (Intel Xeon).", "rev-vdW-DF2 single point in VASP, after a rough start in RPBE, 4 runs (72 to 88 atoms): 277 to 547 s each on 32 vCPUs (AMD EPYC).", "RPBE single point in VASP, after a rough start in RPBE, 4 runs (72 to 88 atoms): 213 to 436 s each on 32 vCPUs (AMD EPYC, Intel Xeon).", "HSE06-D3(BJ) single point in VASP, after a rough start in RPBE, 4 runs (72 to 88 atoms): 2,267 to 7,454 s each on 32 vCPUs (AMD EPYC, Intel Xeon).", "r²SCAN+rVV10 force constants by finite differences in VASP, 4 runs (72 to 88 atoms): 9,875 to 18,799 s each on 32 vCPUs (AMD EPYC, Intel Xeon).", "r²SCAN+rVV10 force constants by finite differences in VASP (16 atoms): 2,206 s on 8 vCPUs (Intel Xeon)."]}